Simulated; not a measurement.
{"material": "Pm-3m YPt₃(100) on P6/mmm HfB₂(10-11)", "family": "joints between two conductors", "design": {"substrate": "HfB2", "film": "YPt3", "fit": 1}, "method": "One abrupt interface between two stoichiometric slabs in vacuum, at 0 K, with the film strained to the substrate. Indices are on the axes of each space group's standard setting. Each crystal was relaxed beforehand in r²SCAN+rVV10 in VASP. The learned potential PET-MAD ranked its faces and endings, and with D3 chose the arrangement, and but for magnetic metals and some other magnets set the film's thinning and inner displacements and each slab's far face, which DFT holds as they are. r²SCAN+rVV10 in our DFT code (PAW, 480 eV, dipole correction) relaxed up to 6 Å on each side of the interface, and the same atoms of each slab alone, for up to three pairs of endings. The values are those of the pair with the highest work of separation less the cost of its two cuts, which is the potential's less what the bare slabs gain in DFT. That pair's bare film is then compared, by its shape, with a table, made once beforehand, of the substrates that this library's calculations relaxed for the same cut of its face. Here the most like of them lies clearly above the lowest in a cell that tiles this one, of those with no more paired anions. So the film is also started from that lowest slab, strained to fit, and relaxed and run in the same way as the search's. It ends 0.17 J/m² lower, so the work of separation, the film's bare levels and the contact potential are that film's.", "check_against_measurements": {"summary": "The works were compared with published values for 30 pairs. The 6 pairs of solid elements, whose values rest on estimated surface energies, were 0.27 J/m² off (root mean square), but the 24 of a metal on a carbide, nitride or boride, mostly measured as liquid drops and then raised by 28% (the median by which the solid metals' calculated surface energies exceed their liquids' measured surface tensions), were 1.3 J/m² too high on average, and their differences hardly beat predicting none (1.15 against 1.26 J/m²). The work functions of 41 faces, nearly all of elements, were 0.31 eV off, and 0.11 eV too low on average. Works between other compounds, and the distance, are unchecked. About a fifth of the library was added after this comparison: most of its magnets, ordered alloys and semimetals, every crystal of over 24 atoms, and those with Pr, Nd or a noble gas.", "properties": {"work of separation": {"bar": "missed, with an error in a change of 1.18 J/m², against a bar of 0.45 and 1.44 for predicting no change", "least_change_taken_as_resolved": "1.45 J/m²"}, "contact potential": {"bar": "missed, with an error in a change of 0.41 eV, against a bar of 0.30 and 0.82 for predicting no change", "least_change_taken_as_resolved": "0.45 eV"}}}, "warnings": ["Nothing tests how far the two crystals would react in time, or whether this interface could be grown. Other faces, endings or oxygen contents can give very different values."], "caution": "Some of these results are doubtful; see the notes after them.", "substrate": {"formula": "HfB2", "space_group": "P6/mmm", "lattice_lengths_A": [3.133, 3.133, 3.475], "face": "(10-11)", "cells_in_the_ending": 1, "outer_planes_before_relaxing": "B, Hf at 0.4 Å, B at 0.7 Å, B at 2.1 Å", "on_the_relaxed_bare_face": "each element's outermost atom lies at a depth of 0.0 Å for B and 0.2 Å for Hf", "bare_work_function_eV": 4.38}, "film": {"formula": "YPt3", "space_group": "Pm-3m", "lattice_lengths_A": [4.088, 4.088, 4.088], "face": "(100)", "cells_in_the_ending": 1, "outer_planes_before_relaxing": "Pt₂, YPt at 2.0 Å", "on_the_relaxed_bare_face": "each element's outermost atom lies at a depth of 0.0 Å for Pt and 2.0 Å for Y", "note": "The lattice lengths are the unstrained crystal's, and the bare levels the strained film's.", "bare_work_function_eV": 5.18}, "fit": "5 cells of YPt₃(100) on 6 of HfB₂(10-11), with [02-1] along [10-1-2], in 82.9 Å² and 168 atoms; the film is strained by +2.8% and −3.5% in the plane and +0.6% along its normal", "values": {"work_of_separation_J_per_m2": 4.34, "shortest_distance_across_A": 2.09, "contact_potential_eV": 0.8}, "standard_errors": {}, "definitions": {"work_of_separation_J_per_m2": "The energy to part the interface into two relaxed slabs, with the film still strained.", "shortest_distance_across_A": "The shortest distance between an atom of the substrate and one of the film.", "contact_potential_eV": "The film's work function less the substrate's, on the bare faces that join."}, "search": ["the learned potential PET-MAD, with D3's dispersion, relaxed 32 placings of 2 pairs of endings, and has a work of separation of 4.98 J/m² for this one, against its own bare slabs", "HfB₂ ends, before relaxing and in one cell of its face, in B, Hf at 0.4 Å, B at 0.7 Å, B at 2.1 Å", "YPt₃ ends, before relaxing and in one cell of its face, in Pt₂, YPt at 2.0 Å"], "other_endings": [], "bonding": "shortest distance across 2.09 Å (Pt–B, the film's atom first); contacts within 1.17 times their covalent radii and 0.7 Å of both atoms' shortest: Pt–B 13.3 per nm² at 2.09–2.53 Å, Pt–Hf 13.3 per nm² at 2.65–3.00 Å", "structure": {"cell_A": [[0.0, 8.818, 0.0], [-9.398, 0.0, 0.0], [0.0, 0.0, 38.4]], "symbols": "B Hf B B Hf B B Hf B B Hf B B Hf B B Hf B B Hf B B Hf B B Hf B B Hf B B Hf B B Hf B B Hf B B Hf B B Hf B B Hf B B Hf B B Hf B B Hf B B Hf B B Hf B B Hf B B Hf B B Hf B B Hf B B Hf B B Hf B B Hf B B Hf B B Hf B B Hf B B Hf B B Hf B B Hf B B Hf B B Hf B Y Pt Pt Pt Y Pt Pt Pt Y Pt Pt Pt Y Pt Pt Pt Y Pt Pt Pt Y Pt Pt Pt Y Pt Pt Pt Y Pt Pt Pt Y Pt Pt Pt Y Pt Pt Pt Y Pt Pt Pt Y Pt Pt Pt Y Pt Pt Pt Y Pt Pt Pt Y Pt Pt Pt", "substrate_atoms": 108, "positions_from_the_learned_potential_A": [[-6.26, 2.28, 7.44], [-4.7, 0.42, 7.69], [-4.7, 2.9, 7.92], [-4.7, 4.04, 9.45], [-6.27, 2.13, 9.83], [-4.7, 0.21, 10.13], [-4.7, 1.33, 11.58], [-4.7, 3.82, 11.93], [-6.27, 1.88, 12.28], [-6.27, 3.0, 13.71], [-4.7, 1.07, 14.06], [-4.7, 3.55, 14.41], [-6.26, 0.26, 15.84], [-6.27, 2.75, 16.17], [-4.69, 0.82, 16.55], [-4.69, 1.96, 17.96], [-6.24, 0.09, 18.35], [-6.26, 2.52, 18.51], [-7.83, 6.68, 7.44], [-6.26, 4.83, 7.69], [-6.26, 7.31, 7.92], [-6.27, 8.45, 9.45], [-7.83, 6.54, 9.83], [-6.27, 4.62, 10.13], [-6.27, 5.74, 11.58], [-6.27, 8.22, 11.93], [-7.83, 6.29, 12.28], [-7.83, 7.41, 13.71], [-6.27, 5.48, 14.06], [-6.26, 7.96, 14.41], [-7.83, 4.66, 15.85], [-7.83, 7.16, 16.19], [-6.28, 5.23, 16.55], [-6.27, 6.35, 17.98], [-7.82, 4.4, 18.41], [-7.81, 6.93, 18.64], [-3.13, 2.28, 7.44], [-1.57, 0.42, 7.69], [-1.56, 2.9, 7.92], [-1.57, 4.04, 9.45], [-3.13, 2.13, 9.83], [-1.57, 0.21, 10.13], [-1.57, 1.33, 11.58], [-1.57, 3.82, 11.93], [-3.13, 1.88, 12.28], [-3.13, 3.0, 13.71], [-1.57, 1.07, 14.05], [-1.57, 3.55, 14.42], [-3.13, 0.25, 15.84], [-3.13, 2.74, 16.2], [-1.57, 0.82, 16.53], [-1.57, 1.93, 17.97], [-3.11, 8.81, 18.33], [-3.13, 2.49, 18.7], [-4.7, 6.68, 7.44], [-3.13, 4.83, 7.69], [-3.13, 7.31, 7.92], [-3.13, 8.45, 9.45], [-4.7, 6.54, 9.83], [-3.13, 4.62, 10.13], [-3.13, 5.74, 11.58], [-3.13, 8.22, 11.93], [-4.7, 6.29, 12.28], [-4.7, 7.41, 13.71], [-3.13, 5.47, 14.06], [-3.13, 7.96, 14.41], [-4.7, 4.67, 15.84], [-4.71, 7.15, 16.18], [-3.13, 5.21, 16.55], [-3.14, 6.37, 17.93], [-4.69, 4.46, 18.31], [-4.7, 6.92, 18.55], [-9.4, 2.28, 7.44], [-7.83, 0.42, 7.69], [-7.83, 2.9, 7.92], [-7.83, 4.04, 9.45], [-0.0, 2.13, 9.83], [-7.83, 0.21, 10.13], [-7.83, 1.33, 11.58], [-7.83, 3.82, 11.93], [-9.4, 1.88, 12.28], [-0.0, 3.0, 13.71], [-7.83, 1.06, 14.05], [-7.83, 3.55, 14.41], [-0.0, 0.26, 15.83], [-0.01, 2.75, 16.16], [-7.83, 0.81, 16.53], [-7.85, 1.95, 17.93], [-9.38, 0.04, 18.3], [-0.01, 2.5, 18.52], [-1.56, 6.68, 7.44], [-9.4, 4.83, 7.69], [-9.4, 7.31, 7.92], [-9.4, 8.45, 9.45], [-1.57, 6.54, 9.83], [-0.0, 4.62, 10.13], [-9.4, 5.74, 11.58], [-0.0, 8.22, 11.93], [-1.57, 6.29, 12.28], [-1.57, 7.41, 13.71], [-9.4, 5.47, 14.06], [-0.0, 7.96, 14.41], [-1.56, 4.66, 15.85], [-1.57, 7.15, 16.18], [-9.38, 5.21, 16.55], [-9.38, 6.36, 17.92], [-1.55, 4.46, 18.36], [-1.52, 6.93, 18.55], [-7.07, 6.64, 30.96], [-4.25, 5.76, 30.64], [-5.19, 7.53, 28.74], [-6.13, 4.88, 28.76], [-7.07, 6.64, 26.68], [-4.25, 5.76, 26.66], [-5.19, 7.52, 24.61], [-6.13, 4.88, 24.62], [-7.12, 6.61, 22.57], [-4.23, 5.74, 22.59], [-5.18, 7.53, 20.52], [-6.09, 4.88, 20.56], [-3.31, 8.41, 30.96], [-0.49, 7.53, 30.64], [-1.43, 0.47, 28.74], [-2.37, 6.64, 28.76], [-3.31, 8.41, 26.68], [-0.49, 7.52, 26.66], [-1.43, 0.46, 24.63], [-2.37, 6.65, 24.62], [-3.31, 8.41, 22.54], [-0.49, 7.54, 22.55], [-1.47, 0.49, 20.54], [-2.65, 6.52, 20.27], [-5.19, 3.12, 30.96], [-2.37, 2.24, 30.64], [-3.31, 4.0, 28.74], [-4.25, 1.35, 28.76], [-5.19, 3.11, 26.68], [-2.37, 2.23, 26.66], [-3.3, 4.0, 24.63], [-4.24, 1.34, 24.62], [-5.19, 3.09, 22.59], [-2.33, 2.25, 22.62], [-3.21, 3.84, 20.49], [-4.31, 1.36, 20.32], [-1.43, 4.88, 30.96], [-8.01, 4.0, 30.64], [-8.95, 5.76, 28.74], [-0.49, 3.12, 28.76], [-1.43, 4.88, 26.68], [-8.01, 4.0, 26.66], [-8.96, 5.77, 24.62], [-0.5, 3.13, 24.62], [-1.42, 4.94, 22.54], [-8.02, 3.98, 22.6], [-9.24, 6.06, 20.15], [-0.3, 3.16, 20.5], [-8.95, 1.35, 30.96], [-6.13, 0.47, 30.64], [-7.07, 2.24, 28.74], [-8.01, 8.41, 28.76], [-8.95, 1.35, 26.68], [-6.13, 0.47, 26.66], [-7.06, 2.23, 24.65], [-8.0, 8.4, 24.63], [-8.93, 1.34, 22.62], [-6.13, 0.45, 22.59], [-6.99, 2.28, 20.46], [-7.87, 8.42, 20.49]], "relaxed_positions_A": [[-6.26, 2.28, 7.44], [-4.7, 0.42, 7.69], [-4.7, 2.9, 7.92], [-4.7, 4.04, 9.45], [-6.27, 2.13, 9.83], [-4.7, 0.21, 10.13], [-4.7, 1.33, 11.58], [-4.7, 3.82, 11.93], [-6.27, 1.88, 12.28], [-6.27, 3.0, 13.71], [-4.7, 1.07, 14.07], [-4.7, 3.56, 14.41], [-6.26, 0.27, 15.86], [-6.28, 2.75, 16.19], [-4.69, 0.83, 16.57], [-4.69, 1.97, 17.99], [-6.24, 0.08, 18.38], [-6.27, 2.52, 18.54], [-7.83, 6.68, 7.44], [-6.26, 4.83, 7.69], [-6.26, 7.31, 7.92], [-6.27, 8.45, 9.45], [-7.83, 6.54, 9.83], [-6.27, 4.62, 10.13], [-6.27, 5.74, 11.58], [-6.27, 8.22, 11.93], [-7.83, 6.29, 12.28], [-7.83, 7.41, 13.71], [-6.27, 5.48, 14.06], [-6.27, 7.97, 14.42], [-7.83, 4.67, 15.86], [-7.84, 7.17, 16.21], [-6.28, 5.24, 16.56], [-6.29, 6.37, 17.96], [-7.81, 4.4, 18.41], [-7.83, 6.95, 18.69], [-3.13, 2.28, 7.44], [-1.57, 0.42, 7.69], [-1.56, 2.9, 7.92], [-1.57, 4.04, 9.45], [-3.13, 2.13, 9.83], [-1.57, 0.21, 10.13], [-1.57, 1.33, 11.58], [-1.57, 3.82, 11.93], [-3.13, 1.88, 12.28], [-3.13, 3.0, 13.71], [-1.57, 1.07, 14.06], [-1.57, 3.56, 14.42], [-3.13, 0.26, 15.86], [-3.13, 2.75, 16.22], [-1.58, 0.83, 16.56], [-1.58, 1.96, 17.97], [-3.11, 8.81, 18.37], [-3.14, 2.5, 18.73], [-4.7, 6.68, 7.44], [-3.13, 4.83, 7.69], [-3.13, 7.31, 7.92], [-3.13, 8.45, 9.45], [-4.7, 6.54, 9.83], [-3.13, 4.62, 10.13], [-3.13, 5.74, 11.58], [-3.13, 8.22, 11.93], [-4.7, 6.29, 12.28], [-4.7, 7.41, 13.71], [-3.13, 5.48, 14.06], [-3.13, 7.97, 14.41], [-4.7, 4.67, 15.86], [-4.71, 7.16, 16.2], [-3.13, 5.22, 16.57], [-3.14, 6.37, 17.94], [-4.7, 4.47, 18.37], [-4.72, 6.94, 18.57], [-9.4, 2.28, 7.44], [-7.83, 0.42, 7.69], [-7.83, 2.9, 7.92], [-7.83, 4.04, 9.45], [-0.0, 2.13, 9.83], [-7.83, 0.21, 10.13], [-7.83, 1.33, 11.58], [-7.83, 3.82, 11.93], [-9.4, 1.88, 12.28], [0.0, 3.0, 13.71], [-7.83, 1.07, 14.06], [-7.83, 3.56, 14.42], [-0.01, 0.26, 15.86], [-0.01, 2.76, 16.19], [-7.83, 0.82, 16.56], [-7.85, 1.97, 17.93], [-9.39, 0.04, 18.37], [-0.01, 2.52, 18.55], [-1.56, 6.68, 7.44], [-9.4, 4.83, 7.69], [-9.4, 7.31, 7.92], [-9.4, 8.45, 9.45], [-1.57, 6.54, 9.83], [-0.0, 4.62, 10.13], [-9.4, 5.74, 11.58], [0.0, 8.22, 11.93], [-1.57, 6.29, 12.28], [-1.57, 7.41, 13.71], [-9.4, 5.48, 14.07], [0.0, 7.97, 14.41], [-1.56, 4.67, 15.87], [-1.57, 7.16, 16.2], [-9.39, 5.23, 16.58], [-9.38, 6.38, 17.99], [-1.55, 4.46, 18.42], [-1.54, 6.94, 18.56], [-7.06, 6.62, 30.99], [-4.24, 5.74, 30.67], [-5.17, 7.51, 28.76], [-6.11, 4.86, 28.78], [-7.05, 6.62, 26.7], [-4.23, 5.74, 26.68], [-5.17, 7.5, 24.64], [-6.11, 4.85, 24.64], [-7.07, 6.6, 22.62], [-4.19, 5.73, 22.6], [-5.09, 7.51, 20.56], [-6.07, 4.87, 20.6], [-3.3, 8.39, 30.99], [-0.48, 7.51, 30.67], [-1.42, 0.45, 28.76], [-2.35, 6.63, 28.78], [-3.29, 8.39, 26.7], [-0.47, 7.51, 26.68], [-1.41, 0.45, 24.67], [-2.36, 6.63, 24.64], [-3.29, 8.41, 22.59], [-0.47, 7.51, 22.57], [-1.46, 0.48, 20.59], [-2.5, 6.56, 20.38], [-5.18, 3.1, 30.99], [-2.36, 2.22, 30.67], [-3.3, 3.98, 28.76], [-4.23, 1.33, 28.78], [-5.17, 3.1, 26.7], [-2.35, 2.21, 26.68], [-3.29, 3.98, 24.66], [-4.23, 1.32, 24.65], [-5.18, 3.08, 22.62], [-2.31, 2.23, 22.64], [-3.21, 3.87, 20.54], [-4.29, 1.36, 20.35], [-1.42, 4.86, 30.99], [-8.0, 3.98, 30.67], [-8.93, 5.74, 28.76], [-0.47, 3.1, 28.78], [-1.41, 4.86, 26.7], [-7.99, 3.98, 26.68], [-8.94, 5.75, 24.65], [-0.47, 3.1, 24.65], [-1.4, 4.89, 22.6], [-8.02, 3.96, 22.6], [-9.1, 5.89, 20.29], [-0.32, 3.1, 20.55], [-8.94, 1.33, 30.99], [-6.12, 0.45, 30.67], [-7.05, 2.22, 28.76], [-7.99, 8.39, 28.78], [-8.93, 1.33, 26.7], [-6.11, 0.45, 26.68], [-7.05, 2.22, 24.66], [-7.98, 8.38, 24.66], [-8.9, 1.31, 22.64], [-6.12, 0.44, 22.6], [-6.99, 2.23, 20.48], [-7.81, 8.33, 20.51]], "largest_force_eV_per_A": 0.038}, "notes_on_the_results": {"warnings": ["Alone, the slab of YPt₃ has rearranged, moving an atom of Pt by 2.5 Å. Its bare levels are that slab's, and the work is measured against it.", "The joined cell is the search's own, and wasn't started again from the lower bare film, so it may not be the lowest. A lower one would have a higher work, and could have another line-up and dipole.", "The comparison with measurements had each search's own bare slabs and joined cell, so it doesn't test a work that is found this way."]}, "run_times": ["structure search with the learned potential PET-MAD and D3 (168 atoms): 272 s on 16 vCPUs (AMD EPYC).", "r²SCAN+rVV10 relaxation of a slab in our DFT code, 3 runs (60 to 168 atoms): 42 to 414 s each on 16 vCPUs (AMD EPYC).", "r²SCAN+rVV10 single point of a slab in our DFT code, 3 runs (60 to 168 atoms): 45 to 438 s each on 16 vCPUs (AMD EPYC).", "r²SCAN+rVV10 relaxation of the film that starts from the table's slab in our DFT code (60 atoms): 71 s on 16 vCPUs (Intel Xeon).", "r²SCAN+rVV10 single point of the film that starts from the table's slab in our DFT code (60 atoms): 173 s on 16 vCPUs (Intel Xeon)."]}